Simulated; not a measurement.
{"formula": "Sn0.119Ti0.881O2", "space_group": "P4_2/mnm", "property": "random alloy", "of": {"alloy": "Sn1-xTixO2", "x": 0.881}, "method": {"name": "r²SCAN on a special quasirandom cell of 126 atoms, at 0 K and without the entropy of mixing; the gap is HSE06's without spin–orbit coupling, self-consistent on one k-point, plus what a dense mesh adds in the end members, and with degenerate band edges averaged", "program": "The DFT code, and icet 4.0 for the arrangement", "known_error": "In our tests on 25 oxides of early transition metals to which it gave 2 to 4 eV, HSE06 missed the measured gap, mostly an edge of absorption, by 0.4 eV on average, and was usually too wide."}, "notes": ["In our tests two codes' mixing energies differed by up to 1.3 meV per atom, which here would be 0.04 eV in the interaction parameter.", "The distances are means over each shared site's 6 nearest atoms.", "The TiO₂ on the hull lies 14 meV per atom below its usual form, which is in space group P4_2/mnm (COD 9001681).", "Our list of phases has no other structure of this formula, so none was compared."], "caution": "Some of these results are doubtful; see the notes after them.", "values": {"band_gap_eV": 3.54, "band_gap_with_spin_orbit_eV": 3.54, "gap_type": null, "bowing_at_this_x_eV": null, "end_members_gaps_in_this_structure_eV": {"SnO2": 2.84, "TiO2": 3.38}, "mixing_energy_meV_per_atom": 11.1, "interaction_parameter_eV_per_shared_site": 0.319, "formation_energy_eV_per_atom": -3.129, "density_g_per_cm3": 4.59, "volume_Å3_per_atom": 10.64, "volume_above_vegards_law_percent": 0.4, "mean_nearest_neighbour_distances_Å": {"Sn–O": 2.04, "Ti–O": 1.97}}, "structure": {"cell": {"a": 4.623, "c": 2.987}, "sites": [[{"Sn": 0.119, "Ti": 0.881}, "2a", 0, 0, 0], ["O", "4f", 0.3047, 0.3047, 0]], "relaxed_in": "r²SCAN", "starting_structure": "one between the relaxed SnO2 and TiO2, both begun in the structure of SnO2, which is a measured one from the Crystallography Open Database"}, "ground_state": {"method": "r²SCAN", "program": "dft", "energy_above_hull_meV_per_atom": 24}, "notes_on_the_results": {"notes": ["The gap lies 0.2 eV above the line between the end members', and may be too wide by about as much, since so small a cell lacks the larger clusters that would narrow it.", "The conduction bottom has only 49% of its weight at Γ, unlike an end member's, so the gap counts as neither direct nor indirect. It may be narrower in a larger cell.", "The bowing has no value, since a band edge is unlike the end members'. Taken as they stand, the gaps would give −2.08 eV.", "By a learned potential, TiO2 would distort in this structure and gain 1 meV per atom. Its energy and volume leave that out, while the alloy's cell was free to distort, so the mixing energy may be too low, and the departure from Vegard's law may be the distortion's.", "Among measured and predicted phases the hull is of TiO2 (I4_1/amd) and SnO2 (P4_2/mnm), and lies 13 meV per atom below the end members in this structure, from which the mixing energy is taken.", "The structure is the supercell's average, in SnO2's symmetry, and the atoms lie up to 0.17 Å from its sites. A learned potential took the relaxation's first steps, and DFT finished it.", "The formation energy is relative to grey Sn, ω-Ti (lower in r²SCAN than its usual form) and O₂ molecules."]}, "run_times": {"this_property": ["r²SCAN single point, 8 runs (6 atoms): from 2 s (72 k-points) to 9 s (576 k-points) on 4 vCPUs, summing to 50 s.", "r²SCAN relaxation, 4 runs (6 atoms): from 2 s (90 k-points, 2 steps) to 19 s (72 k-points, 8 steps) on 4 vCPUs, summing to 31 s.", "r²SCAN relaxation (126 atoms, 2×2×2 k-mesh, 12 steps): 22 min on 16 vCPUs (AMD EPYC).", "r²SCAN single point with band energies, 6 runs (6 atoms): from 2 s (144 k-points, bands at 13 k-points) to 5 s (21 k-points, bands at 4 k-points) on 4 vCPUs, summing to 20 s.", "r²SCAN single point with band energies (126 atoms, 1 k-point, bands at 1 k-point): 66 s on 16 vCPUs (AMD EPYC).", "r²SCAN+SOC single point with band energies, 3 runs (6 atoms): from 8 s to 18 s (both of those: 21 k-points, bands at 4 k-points) on 4 vCPUs, summing to 36 s.", "The learned potential PET-MAD, relaxations of the shaken end members, with the choice of their supercell (126 atoms): 76 s on 4 vCPUs (Intel Xeon).", "HSE06 single point with band energies, 4 runs (6 atoms, bands at 4 k-points): from 22 s (175 k-points) to 27 s (21 k-points) on 16 vCPUs, summing to 1.7 min.", "icet and the learned potential PET-MAD, search for a special quasirandom structure, and its relaxation to start DFT from (126 atoms): 64 s on 4 vCPUs (Intel Xeon).", "HSE06 single point with unfolded bands (126 atoms, 1 k-point, bands at 1 k-point): 14 min on 16 vCPUs (AMD EPYC).", "Together these used 11 vCPU-hours.", "Of these, the runs added for a random alloy's supercell used 11 vCPU-hours.", "Its runs, timed or not, include those on its pure end members."]}}